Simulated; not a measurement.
{"stack_from_the_bottom_up": "Mo(110) | Ru2Al3(110)", "subject": "The electrical resistance and the adhesion of a clean, sharp join of two conductors, as at the floor of a via in a chip's wiring.", "series": ["Sharp joins with Mo(110) (what changes is the other conductor, and with it the match of the lattices)", "Sharp joins with Ru2Al3(110) (what changes is the other conductor, and with it the match of the lattices)"], "method": {"structure": "Plane-wave PAW r²SCAN in our DFT code, at 0 K, with a smooth cutoff centred on 450 eV and no spin–orbit coupling. The slab has 140 atoms and 92 Å², with vacuum beyond it and a dipole correction. Its crystals share one plane lattice, at which each bulk was relaxed along the normal. Each lead's outer planes keep that bulk's spacing, and the upper ones move as one block. The rest was relaxed with 10 k-points in the plane and 0.2 eV of Gaussian smearing, without spin.", "search": "The learned potentials PET-MAD-XS and PET-MAD proposed forms, in 360 relaxations and short anneals. Those varied each crystal's translation and twin, and the number of each lead's atoms at its face (by whole formula units), which come from or go to its bulk. 2 of 2 independent searches ended within 0.01 J/m² of PET-MAD's lowest. r²SCAN relaxed 4 forms, and the lowest that kept both leads' crystals whole is given, whose start PET-MAD had put 0.03 J/m² over its own. The faces, their terminations and orientation, and the repeat were chosen, and not searched. The interfaces were kept sharp, so mixing and reaction weren't tried.", "resistance": "Landauer transmission at zero bias between two semi-infinite perfect crystals, from plane-wave PAW DFT in our DFT code, in r²SCAN, PBEsol and LAK (the meta-GGA of Lebeda, Aschebrock and Kümmel), all on one structure. The junction's potential comes from a slab of 280 atoms, with about 15 Å or more of each crystal, k-points that span 38 Å or more, a Gaussian smearing of 0.1 eV and no search for lower electronic states. Each crystal's potential comes from a bulk run of its own. The plane waves fade out smoothly around 450 eV in r²SCAN, 360 eV in PBEsol and 570 eV in LAK. The conductance per area, G, is averaged over the electrons' energies at 300 K, with the atoms at rest, and is summed over 68 inequivalent k-points in r²SCAN, on a fixed mesh of 22×6. With G₁ and G₂ the perfect crystals' ballistic conductances, the specific resistance is 1/G − (1/G₁ + 1/G₂)/2, a formula that takes the arriving electrons' directions to be randomised. 1 fΩ m² is 10⁻¹⁵ Ω m².", "adhesion": "The work of adhesion parts two materials. A bare lead is left with a perfect, pure face, for which any atoms come from or go to its bulk. Each half keeps the stack's plane lattice, and was shaken and relaxed by r²SCAN, with no search for reconstructions. The energies are single points with 18 k-points and 0.15 eV of smearing, extrapolated to none, each with a search for lower electronic states, which tries other magnetic orders in r²SCAN only. PBEsol and RPBE use r²SCAN's structures, scaled evenly to their own mean volume of the two leads."}, "checks_and_errors": {"resistance": "This method missed its lab check. On sharp joins of 27 pairs of elemental metals, the main method differed from the resistances measured in cold, mostly sputtered multilayers by a factor of 1.8 on average, with 16 too high, and several off by over threefold. A magnet counted by a quarter of the sum of its two spins' resistances. Without the 4 pairs that mix most in those samples the mean factor was 1.6. Where two pairs' measurements differ by over 75%, it ordered them rightly 83% of the time. Through a layer of h-BN it was many orders of magnitude under the one measurement, whose transferred sheet may not have been in clean contact. We found no usable measurement for a conducting liner, a residue or a compound's join. As a second code, SIESTA with TBtrans repeated 88 of our smaller junctions in PBEsol, on the same structures and by the same formula. Of those, 53 had a liner or residue, and 81 were drawn at random. It gave no result on 2 more. It hadn't finished 2 more. Our DFT code's whole resistance differed from SIESTA's by a median 1.9%, and by at most 17%.", "adhesion": "Works of adhesion missed our lab check, on 12 similar pairs, nearly all with Cu. Clean cells at 0 K differed from the measurements, most of which were made hot, by 99% of their size on average (10 too high).", "our_tests_of_these_stacks": "In 12 stacks, longer leads with refined k-points moved the resistance by under 4%, but by 9% through graphene. In eight, denser k-points moved the work by under 1%. Relaxing 4 Å more of each lead moved the work by up to 3%, and the resistance by up to 4% in six joins and by 5, 9 and 21% through three crystalline films. In 12 joins drawn at random, a search of twice the effort from another seed found a form over 0.01 J/m² lower once, by 0.02 J/m². Another orientation can change both values far more. ", "limits": "A real join is often rough, mixed or contaminated. A small repeat has no widely spaced misfit dislocations, and fixes the crystals' orientation and strain."}, "layers_in_r²SCAN": {"lower Mo": {"crystal": "bcc", "surface_cells": 13, "principal_strains_in_the_plane_percent": [2.3, -1.2], "strain_along_the_normal_percent": -0.2}, "upper Ru2Al3": {"crystal": "Os2Al3 type", "surface_cells": 3, "principal_strains_in_the_plane_percent": [1.2, -2.2], "strain_along_the_normal_percent": 0.4, "least_angle_between_its_closest_rows_and_those_of_the_crystal_below_deg": 1}, "atoms_added_to_the_lower_and_the_upper_lead's_perfect_face": [0, 0]}, "resistance": {"by_method": {"r²SCAN": {"specific_resistance_fOhm_m2": 2.55, "conductance_per_fOhm_m2": 0.2534, "perfect_crystal's_ballistic_conductance_per_fOhm_m2": {"lower Mo": 1.14, "upper Ru2Al3": 0.524}, "percent_of_channels_reflected": {"lower Mo": 77.7, "upper Ru2Al3": 51.7}, "percent_that_must_reflect_for_want_of_a_channel_at_the_same_wavevector_of_this_cell": {"lower Mo": 56.0, "upper Ru2Al3": 4.0}, "change_in_the_resistance_on_every_other_k_point_percent": 2.1}, "PBEsol": {"specific_resistance_fOhm_m2": 2.4, "conductance_per_fOhm_m2": 0.2648, "perfect_crystal's_ballistic_conductance_per_fOhm_m2": {"lower Mo": 1.18, "upper Ru2Al3": 0.523}, "percent_of_channels_reflected": {"lower Mo": 77.6, "upper Ru2Al3": 49.4}, "percent_that_must_reflect_for_want_of_a_channel_at_the_same_wavevector_of_this_cell": {"lower Mo": 57.0, "upper Ru2Al3": 2.0}, "change_in_the_resistance_on_every_other_k_point_percent": 0.4}, "LAK": {"specific_resistance_fOhm_m2": 2.66, "conductance_per_fOhm_m2": 0.2457, "perfect_crystal's_ballistic_conductance_per_fOhm_m2": {"lower Mo": 1.1, "upper Ru2Al3": 0.524}, "percent_of_channels_reflected": {"lower Mo": 77.6, "upper Ru2Al3": 53.1}, "percent_that_must_reflect_for_want_of_a_channel_at_the_same_wavevector_of_this_cell": {"lower Mo": 55.0, "upper Ru2Al3": 6.0}, "change_in_the_resistance_on_every_other_k_point_percent": 2.0}}, "range_across_methods_as_percent_of_their_mean": 10.3, "what_it_adds_to_a_via_of_10_by_10_nm_in_r²SCAN_ohm": 25.5, "specific_resistance_if_the_join_scattered_every_electron_at_random_from_r²SCAN's_leads_fOhm_m2": 1.39}, "adhesion": {"lower Mo | upper Ru2Al3": {"work_of_adhesion_J_m2": {"r²SCAN": 4.16, "PBEsol": 4.35, "RPBE": 3.53}, "work_functions_of_the_parted_faces_in_r²SCAN_eV": {"lower half": 4.52, "upper half": 4.63}}}, "other_low_forms": [{"r²SCAN_energy_over_the_given_form_J_m2": 0.01, "r²SCAN_specific_resistance_fOhm_m2": 2.68}], "with_copper_for_comparison": {"Cu(111) | Mo(110)": {"specific_resistance_fOhm_m2": {"r²SCAN": 1.46, "PBEsol": 1.39, "LAK": 1.53}, "work_of_adhesion_J_m2": {"r²SCAN": 3.58, "PBEsol": 3.82, "RPBE": 2.85}}, "Cu(111) | Ru2Al3(110)": {"specific_resistance_fOhm_m2": {"r²SCAN": 1.68, "PBEsol": 1.63, "LAK": 1.74}, "work_of_adhesion_J_m2": {"r²SCAN": 3.0, "PBEsol": 3.17, "RPBE": 2.32}}}, "bonds_and_charges_in_r²SCAN": {"lower Mo | upper Ru2Al3": {"spacing_of_the_two_first_layers_A": 2.32, "their_ranges_of_heights_A": [0.15, 0.33], "pairs_of_the_two_materials": {"Mo-Al": {"shortest_A": 2.61, "within_3.19_A": {"per_nm2": 22.8, "mean_A": 2.82}}, "Mo-Ru": {"shortest_A": 2.47, "within_3.48_A": {"per_nm2": 21.7, "mean_A": 2.92}}}, "atoms_at_the_interface": {"lower Mo": {"Mo": {"atoms": 13, "mean_bader_charge_e": -0.04}}, "upper Ru2Al3": {"Al": {"atoms": 9, "mean_bader_charge_e": 1.78}, "Ru": {"atoms": 6, "mean_bader_charge_e": -2.44}}}}, "the leads' deeper relaxed planes": {"lower Mo": {"Mo": {"atoms": 26, "mean_bader_charge_e": 0.02}}, "upper Ru2Al3": {"Al": {"atoms": 18, "mean_bader_charge_e": 1.99}, "Ru": {"atoms": 12, "mean_bader_charge_e": -3.07}}}, "net_bader_charge_e_per_nm2": {"lower Mo": -0.3, "upper Ru2Al3": 0.3}}, "structure": {"about": "The relaxed slab. Its first 26 atoms and its next 30 are perfect crystal, which the lower and the upper lead continue.", "cell_A": [[4.4038, 0.0, 0.0], [-2.2019, 20.9545, 0.0], [0.0, 0.0, 33.0]], "atoms_A": [["Mo", 2.202, 14.507, 8.723], ["Mo", 0.0, 12.895, 8.723], ["Mo", 2.202, 11.283, 8.723], ["Mo", 0.0, 9.671, 8.723], ["Mo", 2.202, 8.059, 8.723], ["Mo", 0.0, 6.448, 8.723], ["Mo", 2.202, 4.836, 8.723], ["Mo", 0.0, 3.224, 8.723], ["Mo", 2.202, 1.612, 8.723], ["Mo", 0.0, 0.0, 8.723], ["Mo", 0.0, 19.343, 8.723], ["Mo", 2.202, 17.731, 8.723], ["Mo", 0.0, 16.119, 8.723], ["Mo", 2.202, 12.895, 6.5], ["Mo", 0.0, 11.283, 6.5], ["Mo", 2.202, 9.671, 6.5], ["Mo", 0.0, 8.059, 6.5], ["Mo", 2.202, 6.448, 6.5], ["Mo", 0.0, 4.836, 6.5], ["Mo", 2.202, 3.224, 6.5], ["Mo", 0.0, 1.612, 6.5], ["Mo", 2.202, 0.0, 6.5], ["Mo", 2.202, 19.343, 6.5], ["Mo", 0.0, 17.731, 6.5], ["Mo", 2.202, 16.119, 6.5], ["Mo", 0.0, 14.507, 6.5], ["Al", 0.532, 0.018, 24.257], ["Al", 0.532, 13.987, 24.257], ["Al", 2.734, 7.003, 24.257], ["Al", -1.669, 18.246, 24.257], ["Al", 0.532, 11.261, 24.257], ["Al", 2.734, 4.276, 24.257], ["Al", 0.532, 16.714, 24.257], ["Al", 2.734, 9.729, 24.257], ["Al", 0.532, 2.744, 24.257], ["Ru", 2.734, 15.475, 24.257], ["Ru", 0.532, 8.49, 24.257], ["Ru", 2.734, 1.505, 24.257], ["Ru", 0.532, 19.485, 24.257], ["Ru", 2.734, 12.5, 24.257], ["Ru", 0.532, 5.515, 24.257], ["Al", 2.734, 0.018, 26.442], ["Al", 2.734, 13.987, 26.442], ["Al", 0.532, 7.003, 26.442], ["Al", 0.532, 18.246, 26.442], ["Al", 2.734, 11.261, 26.442], ["Al", 0.532, 4.276, 26.442], ["Al", -1.669, 16.714, 26.442], ["Al", 0.532, 9.729, 26.442], ["Al", 2.734, 2.744, 26.442], ["Ru", 0.532, 15.475, 26.442], ["Ru", 2.734, 8.49, 26.442], ["Ru", 0.532, 1.505, 26.442], ["Ru", -1.669, 19.485, 26.442], ["Ru", 0.532, 12.5, 26.442], ["Ru", 2.734, 5.515, 26.442], ["Mo", 2.05, 19.268, 15.455], ["Mo", -0.094, 17.633, 15.398], ["Mo", 2.221, 15.993, 15.333], ["Mo", 0.063, 14.425, 15.404], ["Mo", 2.308, 12.869, 15.311], ["Mo", 0.105, 11.269, 15.375], ["Mo", 2.306, 9.692, 15.377], ["Mo", 0.102, 8.089, 15.314], ["Mo", 2.256, 6.531, 15.405], ["Mo", 0.007, 4.957, 15.338], ["Mo", 2.09, 3.312, 15.4], ["Mo", -0.163, 1.664, 15.465], ["Mo", 2.025, -0.003, 15.35], ["Mo", 2.159, 17.715, 13.188], ["Mo", 0.012, 16.102, 13.149], ["Mo", 2.231, 14.492, 13.177], ["Mo", 0.059, 12.878, 13.142], ["Mo", 2.261, 11.287, 13.147], ["Mo", 0.059, 9.666, 13.148], ["Mo", 2.257, 8.075, 13.144], ["Mo", 0.023, 6.459, 13.18], ["Mo", 2.208, 4.852, 13.151], ["Mo", -0.052, 3.236, 13.19], ["Mo", 2.113, 1.611, 13.197], ["Mo", 4.317, -0.002, 13.174], ["Mo", -0.084, 19.341, 13.193], ["Mo", 2.202, 16.128, 10.941], ["Mo", 0.014, 14.51, 10.947], ["Mo", 2.229, 12.888, 10.94], ["Mo", 0.03, 11.289, 10.933], ["Mo", 2.232, 9.664, 10.933], ["Mo", 0.025, 8.064, 10.941], ["Mo", 2.214, 6.443, 10.949], ["Mo", -0.002, 4.826, 10.943], ["Mo", 2.18, 3.219, 10.958], ["Mo", -0.034, 1.608, 10.96], ["Mo", 2.163, 0.0, 10.956], ["Mo", 2.169, 19.345, 10.959], ["Mo", -0.017, 17.735, 10.957], ["Al", 2.951, 0.024, 17.885], ["Al", 2.592, 14.152, 17.719], ["Al", 0.401, 6.832, 17.727], ["Al", 0.666, 18.328, 17.801], ["Al", 2.521, 11.343, 17.557], ["Al", 0.602, 4.086, 17.748], ["Al", -1.624, 16.908, 17.735], ["Al", 0.32, 9.634, 17.556], ["Al", 2.888, 2.674, 17.805], ["Ru", 0.501, 15.659, 17.642], ["Ru", 2.541, 8.278, 17.576], ["Ru", 0.717, 1.429, 17.758], ["Ru", -1.496, 19.573, 17.752], ["Ru", 0.336, 12.701, 17.572], ["Ru", 2.724, 5.329, 17.651], ["Al", 0.637, 0.019, 20.01], ["Al", 0.481, 14.024, 19.874], ["Al", 2.688, 6.965, 19.881], ["Al", -1.598, 18.259, 19.954], ["Al", 0.433, 11.272, 19.781], ["Al", 2.77, 4.243, 19.945], ["Al", 0.562, 16.747, 19.938], ["Al", 2.636, 9.715, 19.783], ["Al", 0.61, 2.733, 19.961], ["Ru", 2.738, 15.525, 19.874], ["Ru", 0.435, 8.492, 19.8], ["Ru", 2.838, 1.497, 19.969], ["Ru", 0.63, 19.496, 19.965], ["Ru", 2.635, 12.496, 19.796], ["Ru", 0.543, 5.466, 19.881], ["Al", 2.776, 0.017, 22.135], ["Al", 2.711, 13.974, 22.049], ["Al", 0.512, 7.017, 22.053], ["Al", 0.56, 18.236, 22.119], ["Al", 2.69, 11.25, 22.031], ["Al", 0.546, 4.289, 22.102], ["Al", -1.659, 16.701, 22.098], ["Al", 0.488, 9.741, 22.032], ["Al", 2.764, 2.753, 22.122], ["Ru", 0.533, 15.465, 22.077], ["Ru", 2.69, 8.51, 22.032], ["Ru", 0.573, 1.506, 22.115], ["Ru", -1.631, 19.483, 22.112], ["Ru", 0.488, 12.481, 22.031], ["Ru", 2.738, 5.527, 22.081]]}, "run_times": ["r²SCAN relaxation of a bulk crystal, in our DFT code, 2 runs (1 to 5 atoms): 4 to 29 s each on 8 vCPUs (AMD EPYC).", "r²SCAN relaxation of the bulk crystals on their common plane lattice, in our DFT code (5 atoms): 48 s on 8 vCPUs (AMD EPYC).", "search for the stack's forms with the learned potentials PET-MAD-XS and PET-MAD, 2 runs (140 atoms): 465 to 929 s each on 16 vCPUs (AMD EPYC).", "r²SCAN relaxation of the stack, in our DFT code, 4 runs (140 to 141 atoms): 27 to 30 s each on one H200.", "r²SCAN single point of a strained bulk crystal, in our DFT code (1 atoms): 26 s on 8 vCPUs (AMD EPYC).", "r²SCAN single point, in our DFT code, 2 runs (140 atoms): 1,342 to 1,485 s each on 32 vCPUs (AMD EPYC).", "r²SCAN relaxation of one of the parted halves, in our DFT code, 2 runs (65 to 75 atoms): 70 to 259 s each on 16 vCPUs (AMD EPYC, Intel Xeon).", "r²SCAN single point, in our DFT code, 2 runs (65 to 75 atoms): 1,075 to 1,454 s each on 16 vCPUs (AMD EPYC).", "PBEsol relaxation of a bulk crystal, in our DFT code (1 atoms): 6 s on 8 vCPUs (AMD EPYC).", "PBEsol relaxation of a bulk crystal, in our DFT code (5 atoms): 41 s on 16 vCPUs (Intel Xeon).", "PBEsol single point, in our DFT code, 2 runs (65 to 75 atoms): 325 to 1,289 s each on 16 vCPUs (AMD EPYC, Intel Xeon 6975P-C).", "RPBE relaxation of a bulk crystal, in our DFT code (1 atoms): 6 s on 8 vCPUs (AMD EPYC).", "RPBE relaxation of a bulk crystal, in our DFT code (5 atoms): 35 s on 16 vCPUs (Intel Xeon).", "RPBE single point, in our DFT code, 2 runs (65 to 75 atoms): 307 to 636 s each on 16 vCPUs (AMD EPYC).", "PBEsol single point, in our DFT code (140 atoms): 46 s on one H100.", "RPBE single point, in our DFT code (140 atoms): 55 s on one H100.", "r²SCAN transmission in our DFT code, 2 runs (280 atoms): 208 to 213 s each on one H100.", "PBEsol transmission in our DFT code (280 atoms): 171 s on one H100.", "LAK transmission in our DFT code (280 atoms): 248 s on one H100."]}